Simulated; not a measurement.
{"formula": "FrH2Cl", "space_group": "Pmmn", "property": "band gap", "method": {"name": "HSE06, without phonons or spin–orbit coupling, but for the values that name the coupling", "program": "dft"}, "notes": ["The change that spin–orbit coupling makes to the gap is from HSE06 made self-consistent with it.", "Coordinates of k are in the reciprocal axes of the conventional cell.", "The remaining notes are on the crystal's structure and ground state.", "Nearly all the compounds of Fr from which the hull is built are copies of like elements' compounds, so a missing competing phase is likelier than usual."], "structure": {"origin_choice": 2, "cell": {"a": 4.999, "b": 5.098, "c": 7.715}, "sites": [["Fr", "2a", 0.25, 0.25, 0.2222], ["H", "4f", 0.6754, 0.25, 0.5263], ["Cl", "2a", 0.25, 0.25, 0.7714]], "relaxed_in": "r²SCAN+rVV10", "starting_structure": "a guess, made by putting other elements into another crystal's structure, with its cell estimated from like compounds, by learned potentials and a fit to DFT's volumes"}, "values": {"band_gap_eV": 6.21, "gap_type": "indirect", "valence_top_at": "zone-boundary point k = (0.5, 0.5, 0)", "conduction_bottom_at": "zone-boundary point k = (0, 0, 0.5)", "least_direct_gap_eV": 6.38, "least_direct_gap_at": "zone-boundary point k = (0, 0, 0.5)", "band_gap_with_spin_orbit_eV": 6.1, "least_direct_gap_with_spin_orbit_eV": 6.22}, "ground_state": {"method": "r²SCAN+rVV10", "program": "dft", "energy_above_hull_meV_per_atom": 40, "band_gap_eV": 5.45, "band_gap_with_spin_orbit_eV": 5.36, "magnetic_order": "none"}, "notes_on_the_results": {"on_the_method": {"known_error": "In our tests on 19 halides to which it gave over 6 eV, HSE06 was 2 eV narrower than the measured gap on average."}}, "run_times": {"this_property": ["HSE06 single point with band energies, 2 runs (8 atoms, 24 k-points): 7 s (bands at 1 k-point) and 13 s (bands at 8 k-points) on 16 vCPUs (Intel Xeon).", "HSE06+SOC single point with band energies (8 atoms, 24 k-points, bands at 1 k-point): 2.5 min on 32 vCPUs (Intel Xeon).", "Together these used 84 vCPU-minutes."]}}